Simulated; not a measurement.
{"formula": "AgBiGe2Se6", "space_group": "C2/c", "property": "band gap", "method": {"name": "HSE06, without phonons or spin–orbit coupling, but for the values that name the coupling", "program": "dft", "known_error": "In our tests on 56 compounds of Tl, Pb or Bi, HSE06 without spin–orbit coupling missed the measured gap by 0.5 eV on average, and was usually too wide."}, "notes": ["The change that spin–orbit coupling makes to the gap is from HSE06 made self-consistent with it.", "HSE06's band edges weren't searched for again with the coupling, so its gap with that may really be narrower.", "In our tests on 16 gaps under 4 eV, HSE06 with the coupling was 0.2 eV narrower than measured on average, and it can be 1 eV narrower in an ionic crystal.", "Coordinates of k are in the reciprocal axes of the conventional cell."], "caution": "The crystal's structure or ground state is in some doubt; see the notes after the results.", "structure": {"cell": {"a": 13.317, "b": 12.212, "c": 6.807, "beta": 106.24}, "sites": [["Ag", "4e", 0, 0.2058, 0.25], ["Bi", "4e", 0, 0.6215, 0.25], ["Ge", "8f", 0.1998, 0.0761, 0.7651], ["Se", "8f", 0.1166, 0.4178, 0.1758], ["Se", "8f", 0.1308, 0.0776, 0.0525], ["Se", "8f", 0.1394, 0.2424, 0.596]], "relaxed_in": "r²SCAN+rVV10", "starting_structure": "a calculated one from the Alexandria database"}, "values": {"band_gap_eV": 1.11, "gap_type": "indirect", "valence_top_at": "zone-boundary point k = (1, 0, 0)", "conduction_bottom_at": "zone-boundary point k = (0.5, 0.5, −0.5)", "least_direct_gap_eV": 1.49, "least_direct_gap_at": "zone-boundary point k = (1, 0, 0)", "band_gap_with_spin_orbit_eV": 0.94, "least_direct_gap_with_spin_orbit_eV": 1.26}, "ground_state": {"method": "r²SCAN+rVV10", "program": "dft", "energy_above_hull_meV_per_atom": 61, "band_gap_eV": 0.74, "band_gap_with_spin_orbit_eV": 0.61, "magnetic_order": "none"}, "notes_on_the_results": {"notes": ["The remaining notes are on the crystal's structure and ground state.", "The ground state's band edges weren't searched for again with spin–orbit coupling, so its gap with that may be too wide."]}, "run_times": {"this_property": ["HSE06 single point with band energies (20 atoms, 36 k-points, bands at 5 k-points): 1.9 min on 32 vCPUs (Intel Xeon).", "HSE06 single point with band energies (20 atoms, 9 k-points, bands at 2 k-points): 20 s on 16 vCPUs (Intel Xeon).", "HSE06 single point (20 atoms, 36 k-points): 84 s on 32 vCPUs (Intel Xeon).", "HSE06+SOC single point with band energies (20 atoms, 9 k-points, bands at 2 k-points): 2.6 min on 32 vCPUs (Intel Xeon).", "Together these used 3.3 vCPU-hours."]}}